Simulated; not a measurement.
{"formula": "CuScSb2S5", "space_group": "Cmc2_1", "property": "point defect", "of": {"defect": "Co on Sc's site"}, "method": {"name": "r²SCAN+rVV10 supercell at one k-point, searched from several starting structures in PBEsol, corrected for its size, and set against HSE06's band edges", "program": "VASP 6.6.1, with our DFT code for the band edges and the permittivity, and pydefect 0.10.1 for the correction", "known_error": "Twenty-nine levels of Ti to Cu, nearly all in tetrahedral semiconductors, were 0.2 eV from measured ones on average, but both in gaps of over 3.5 eV were 0.8 too high; formation energies were 0.5 eV off for Schottky and Frenkel pairs, nearly all in halides, and a like calculation of neutral oxygen vacancies was 0.8 eV off."}, "notes": ["Charges from +2 to −2 were calculated, in a supercell of 54 atoms whose images lie 10.6 Å apart. There, at one mean-value k-point, away from Γ, VASP relaxed 26 defect structures with PBEsol, and then, with r²SCAN+rVV10, the best at each charge that the defect held. A relaxation stops, often at its first step in the second functional, once it is predicted to gain under 4 meV more in the first or 8 meV in the second, and that gain is counted. One that runs out of steps may have up to 50 meV left. The size correction (after Kumagai and Oba) uses a static permittivity of 13 to 40 by axis.", "The remaining notes are on the crystal's structure and ground state.", "r²SCAN+rVV10 puts Cu's and Ag's filled d levels too high, so such a compound's gap is typically 0.6 to 1.1 eV too narrow, and can close."], "caution": "Some of these results are doubtful; see the notes after them.", "structure": {"cell": {"a": 3.777, "b": 17.925, "c": 11.718}, "sites": [["Cu", "4a", 0, 0.0737, 0], ["Sc", "4a", 0, 0.2997, 0.4495], ["Sb", "4a", 0, 0.3491, 0.7845], ["Sb", "4a", 0, 0.4123, 0.1866], ["S", "4a", 0, 0.0058, 0.163], ["S", "4a", 0, 0.1524, 0.4346], ["S", "4a", 0, 0.189, 0.0922], ["S", "4a", 0, 0.2115, 0.795], ["S", "4a", 0, 0.4412, 0.395]], "relaxed_in": "r²SCAN+rVV10", "starting_structure": "a calculated one from the Alexandria database"}, "values": {"host_band_gap_eV": 1.58, "stable_charges": [1, 0, -1, -2], "transition_levels": [{"charges": "+1/0", "above_valence_band_eV": 0.28, "below_conduction_band_eV": 1.3}, {"charges": "0/-1", "above_valence_band_eV": 0.66, "below_conduction_band_eV": 0.91}, {"charges": "-1/-2", "above_valence_band_eV": 1.53, "below_conduction_band_eV": 0.05}], "formation_energy_with_fermi_level_at_valence_band_top_eV": {"+1": 0.83, "0": 1.11, "-1": 1.77, "-2": 3.3}, "formation_energy_with_fermi_level_in_mid_gap_eV": 0.98, "growth_for_these_energies": {"favours_the_defect": "most", "chemical_potentials_from_elements_at_0_K_eV": {"Co": -0.69, "Sc": -4.74}, "in_equilibrium_with": ["the phases into which the crystal would decompose, in its place", "elemental Sb", "solid Sb₂S₃ from the Materials Project", "solid Sc₂S₃ from the Materials Project", "solid Cu₉Sb₄S₁₂ (structure by analogy)", "solid CuCo₂S₄ from the Materials Project"]}, "unpaired_electrons": {"+1": 1, "0": 0, "-1": 3, "-2": 2}, "capture_of_a_carrier": {"charge_before": 1, "captures": "electron", "zero_phonon_line_eV": 1.3, "relaxation_energy_eV": 0.18, "mean_phonon_energy_meV": 25, "huang_rhys_factor": 7.1, "classical_barrier_to_nonradiative_capture_eV": 1.8, "emission_peak_if_radiative_eV": 1.12, "emission_width_at_300_K_eV": 0.23}}, "ground_state": {"method": "r²SCAN+rVV10", "program": "our DFT code", "energy_above_hull_meV_per_atom": 16, "magnetic_order": "none"}, "notes_on_the_results": {"notes": ["Aligned by the mean electrostatic potential, HSE06's valence-band top lies 0.50 eV below r²SCAN+rVV10's, and its conduction-band bottom 0.12 eV above r²SCAN+rVV10's, whose gap is 0.97 eV with the supercell's settings. These values leave out spin–orbit coupling, which narrows the ground state's gap by 0.02 eV. Unless it is said below, a deep level stays put while those edges move, so its depth changes by that edge's shift.", "At a charge of 0, it has 6 S at 2.32 to 2.39 Å and 2 Cu at 3.12 Å, where Sc had 6 S at 2.53 to 2.65 Å and 2 Cu at 3.01 Å. At a charge of −1, with three unpaired electrons and 84% of the atoms' spin on one Co, it has 5 S at 2.32 to 2.64 Å and 2 Cu at 2.76 to 3.17 Å, where Sc had 6 S at 2.53 to 2.65 Å and 2 Cu at 3.01 Å (of which 1 S is now 2.93 Å away), and lies 0.3 Å off the site. At a charge of +1, with one unpaired electron and 60% of the atoms' spin on two Cu, one Co and two S, it has 6 S at 2.33 Å and 2 Cu at 3.00 to 3.17 Å, where Sc had 6 S at 2.53 to 2.65 Å and 2 Cu at 3.01 Å. At a charge of −2, with two unpaired electrons and 92% of the atoms' spin on one Co, it has 5 S at 2.37 to 2.57 Å and 2 Cu at 2.79 to 3.13 Å, where Sc had 6 S at 2.53 to 2.65 Å and 2 Cu at 3.01 Å (of which 1 S is now 3.02 Å away), and lies 0.4 Å off the site.", "These energies put the crystal 16 meV per atom above its competing phases of other formulas, which is within the functional's error, so it is taken as level with them, which narrows the chemical potentials' range or fixes them.", "At a charge of +1 the defect can capture an electron from the conduction-band bottom, which frees 1.30 eV. The atoms then move, by 2.2 amu^½ Å in mass-weighted distance, and give 0.18 eV to phonons, so the emission peaks at 1.12 eV. Of that relaxation, 0.08 eV is the correction for the cell's size, mostly for the ions' polarisation beyond it. The motion and its forces are only those within the cell. By the forces that set off that motion, the phonons' mean energy is 25 meV, and so the Huang–Rhys factor is 7.1. That makes the band 0.16 eV wide at half its height in the cold, and 0.23 eV at 300 K. The two states' parabolas cross 1.8 eV up, which is the classical barrier to capture without light. Any error in HSE06's gap passes into these energies. Stiff modes rule the phonons' mean energy, so the Huang–Rhys factor is a lower bound. This isn't the light of a transition within Co's own d or f shells, which wasn't calculated. In our tests in GaN, this method's emission peaks were 0.15 to 0.9 eV too low.", "Where Co has a partly filled d or f shell, its levels are less sure, since r²SCAN misplaces such a shell. That near the conduction-band bottom, and at so high a charge, (−1/−2) may not lie in the gap at all, given the error of the correction for the cell's size.", "The level (+1/0) lies inside r²SCAN's own valence band, and would leave the gap if it moved with that edge to HSE06's. The level (−1/−2) lies inside r²SCAN's own conduction band, and would leave the gap if it moved with that edge to HSE06's. An electron that might trap itself beside it wasn't sought. Only the nearest neighbours are listed, so longer bonds may be left out."]}, "run_times": {"this_property": ["Our DFT code, r²SCAN single point, 2 runs (18 atoms): 16 s (24 k-points) and 47 s (120 k-points) on 4 vCPUs (AMD EPYC).", "Our DFT code, r²SCAN single point with band energies, 2 runs (18 atoms, 81 k-points): 16 s (bands at 16 k-points) and 26 s (bands at 86 k-points) on 16 vCPUs (AMD EPYC).", "Our DFT code, HSE06 single point with band energies (18 atoms, 60 k-points, bands at 2 k-points): 2.4 min on 32 vCPUs (Intel Xeon).", "Our DFT code, r²SCAN single point with band energies (18 atoms, 81 k-points, bands at 4 k-points): 25 s on 4 vCPUs (Intel Xeon).", "Our DFT code, r²SCAN DFPT Γ-point phonons, permittivity and Born charges with their ground state (18 atoms, 81 k-points, further k-points of its own for the field's response): 2.3 min on 16 vCPUs (Intel Xeon).", "pydefect, finite-size charge corrections, 35 runs: 1 to 3 s each on 4 vCPUs (AMD EPYC), summing to 80 s.", "Its runs, timed or not, include those on the perfect crystal, and any on an element, but not those behind its hull of competing phases."]}}